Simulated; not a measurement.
{"formula": "CuGaS2", "space_group": "I-42d", "property": "refractive index and optical absorption", "method": {"name": "r²SCAN by independent particles, moved to HSE06's gap, without excitons, local fields, phonons or spin–orbit coupling", "program": "dft", "known_error": "In our tests on 54 crystals with direct gaps over 1.2 eV, it missed the refractive index measured below the gap by 3% on average, while Abbe numbers were about a quarter too high, and absorption near the edge was often only half the measured."}, "notes": ["The onsets share the error of HSE06's gap. In our tests on 80 compounds of Cu or Ag, HSE06 missed the measured gap by 0.35 eV on average, and was usually too narrow.", "The remaining notes are on the crystal's structure and ground state.", "r²SCAN puts Cu's and Ag's filled d levels too high, so such a compound's gap is typically 0.6 to 1.1 eV too narrow, and can close."], "structure": {"cell": {"a": 5.319, "c": 10.513}, "sites": [["Cu", "4a", 0, 0, 0], ["Ga", "4b", 0, 0, 0.5], ["S", "8d", 0.2501, 0.25, 0.125]], "relaxed_in": "r²SCAN", "starting_structure": "a measured one from the Crystallography Open Database"}, "values": {"refractive_index_at_long_wavelengths": 2.58, "electronic_permittivity": 6.63, "refractive_index_at_589_nm": 2.81, "refractive_index_at_589_nm_by_polarisation": {"across c": 2.81, "along c": 2.83}, "birefringence_at_long_wavelengths": 0.016, "birefringence_at_589_nm": 0.019, "abbe_number": null, "onset_of_direct_absorption_at_1_per_μm_eV": 2.26, "onset_above_band_gap_eV": 0.12, "onset_of_direct_absorption_at_10_per_μm_eV": 3.27, "direct_absorption_at_589_nm_per_μm": 0, "efficiency_of_an_ideal_solar_cell_0.5_μm_thick_by_direct_absorption_percent": 16.9}, "measured": ["Measured: electronic permittivity 6.15 (chalcopyrite).", "Measured: electronic permittivity 6.15 (298 K).", "Measured: refractive index 2.67 (chalcopyrite).", "Measured: refractive index 2.6983 (at 600 nm, in the basal plane).", "Measured: refractive index 2.4991 (at 2000 nm, along c).", "Measured: refractive index 2.5517 (at 1000 nm, in the basal plane).", "Measured: refractive index 2.4311 (at 10000 nm, along c).", "Measured: refractive index 2.5051 (at 2000 nm, in the basal plane).", "Measured: refractive index 2.7813 (at 550 nm, along c).", "Measured: size of the birefringence 0.0057 (ne < no)."], "ground_state": {"method": "r²SCAN", "program": "dft", "energy_above_hull_meV_per_atom": 0, "magnetic_order": "none"}, "notes_on_the_results": {"notes": ["Every transition is moved up by 0.90 eV, which makes the least direct gap 2.15 eV, as in HSE06. That is also its band gap.", "The transition across r²SCAN's least direct gap, at Γ, is allowed: its Kane energy 2|p|²/m is 1.6 eV, as a mean over polarisations (0.00 across c and 4.7 along c). Another strong transition lies only 0.13 eV higher, and isn't counted.", "Some polarisation reaches 1 per μm at 2.17 eV, and at 2.30 eV all of them do, a spread of 0.12 eV. By axis, it is first reached at 2.30 eV across c and 2.17 eV along c.", "Up to 9 eV, the mean ε₂, smoothed, has peaks of 5.4 at 3.7 eV, 7.4 at 5.5 eV, 10 at 6.9 eV and 9.4 at 7.7 eV.", "The mean index rises by 0.1784 from 656 to 486 nm, for an Abbe number of 10.2, which doesn't count, since the crystal absorbs at or near those wavelengths.", "Sunlight (AM1.5G) offers 11.5 mA/cm² above the band gap of 2.15 eV, of which a film 500 nm thick on a mirror, with no reflection at its front, absorbs 9.9. With only the radiative loss of a perfect absorber with that gap, a film's efficiency would be 16.9%."]}, "run_times": {"this_property": ["HSE06 single point (8 atoms, 5×5×5 k-mesh): 55 s on 16 vCPUs (Intel Xeon).", "r²SCAN single point with independent-particle optics, 2 runs (8 atoms, 147 k-points): 10 s (1 k-point for the optics, 12 empty bands) and 70 s (30 empty bands) on 4 vCPUs (AMD EPYC).", "Together these used 20 vCPU-minutes."]}}